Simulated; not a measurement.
{"formula": "Cd2OS", "space_group": "I-42d", "property": "vacancy", "of": {"defect": "O vacancy", "charge": 0}, "method": {"name": "r²SCAN supercell, relaxed in a fixed cell", "program": "dft", "known_error": "In 25 pure metals the vacancy's energy was 0.3 eV from the measured one on average and up to 1.1 eV off, and O's in twelve oxides 0.8 eV and up to 1.9; no alloy or metallic compound was checked, and of magnetic compounds only two oxides, whose O vacancies were 0.3 and 0.9 eV too high."}, "notes": ["It is in a supercell of 64 atoms that repeats every 11.0 Å.", "In the compound the chemical potential of O is at most its element's, and wherever it is lower, the vacancy costs less by as much.", "Only the neutral defect was calculated, though in a crystal with a gap a charged one may cost less.", "The remaining notes are on the crystal's structure and ground state.", "The gap of an oxide of Zn, Cd, In or tetravalent Sn in r²SCAN is often half the real one."], "values": {"formation_energy_with_its_atom_put_in_its_element_eV": 2.98, "the_same_with_no_atom_moved_eV": 3.31, "element_as": "O₂ molecules", "change_of_net_moment_muB": 0.0}, "structure": {"cell": {"a": 5.477, "c": 10.806}, "sites": [["Cd", "8d", 0.1973, 0.25, 0.125], ["O", "4a", 0, 0, 0], ["S", "4b", 0, 0, 0.5]], "relaxed_in": "r²SCAN", "starting_structure": "a calculated one from the Alexandria database"}, "ground_state": {"method": "r²SCAN", "program": "dft", "energy_above_hull_meV_per_atom": 72, "magnetic_order": "none"}, "notes_on_the_results": {"notes": ["Relaxing moves the nearest atoms: 4 Cd by 0.24 Å inwards. The distances that shorten by 0.4 Å or more, to under 3.6 Å, are 2 Cd–Cd from 3.49 to 3.06 Å.", "The crystal's gap in r²SCAN is 0.65 eV, and the vacancy leaves no level deep in it, and no free electrons or holes. Its filled levels lie in the valence band or near it, so any electrons that it frees lie that low, which doesn't rule out a deep donor.", "A learned potential (PET-OMat) gave DFT its first guess, and found no other low minimum by pushing the atoms around this vacancy."]}, "run_times": {"this_property": ["The learned potential PET-OMat, relaxations of a supercell with a vacancy (63 atoms, 1 defect position): 55 s on 16 vCPUs (AMD EPYC).", "r²SCAN relaxation in a fixed cell, 2 runs (16 k-points, 4 steps): 17 s (63 atoms) and 17 s (64 atoms) on 16 vCPUs (AMD EPYC).", "r²SCAN single point, 4 runs (63 atoms): from 21 s (32 k-points) to 59 s (16 k-points, spin-polarised) on 16 vCPUs, summing to 2.3 min.", "r²SCAN single point (8 atoms, 128 k-points): 13 s on 4 vCPUs (Intel Xeon Platinum 8488C).", "Together these used 62 vCPU-minutes.", "Its runs, timed or not, include those on the perfect crystal, but not any shared ones behind its element's energy."]}}